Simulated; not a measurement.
{"formula": "CsKCaH4", "space_group": "I4mm", "property": "band gap", "method": {"name": "HSE06, without phonons or spin–orbit coupling, but for the values that name the coupling", "program": "dft", "known_error": "In our tests on crystals other than halides to which it gave 4 to 6 eV, HSE06 missed 14 measured band gaps by 0.4 eV on average, nearly always too narrow, and 28 edges of absorption by as much, either way."}, "notes": ["Coordinates of k are in the reciprocal axes of the conventional cell."], "values": {"band_gap_eV": 4.22, "gap_type": "direct", "valence_top_at": "zone-boundary point k = (0.5, 0, 0.5)", "conduction_bottom_at": "zone-boundary point k = (0.5, 0, 0.5)", "least_direct_gap_eV": 4.22, "band_gap_with_spin_orbit_eV": 4.2}, "structure": {"cell": {"a": 4.5, "c": 14.961}, "sites": [["Cs", "2a", 0, 0, 0], ["K", "2a", 0, 0, 0.2923], ["Ca", "2a", 0, 0, 0.6519], ["H", "2a", 0, 0, 0.4953], ["H", "2a", 0, 0, 0.803], ["H", "4b", 0, 0.5, 0.1575]], "relaxed_in": "r²SCAN", "starting_structure": "a calculated one from the Alexandria database"}, "ground_state": {"method": "r²SCAN", "program": "dft", "energy_above_hull_meV_per_atom": 26, "band_gap_eV": 3.58, "magnetic_order": "none"}, "notes_on_the_results": {"notes": ["The gap with spin–orbit coupling is HSE06's, less the 0.02 eV that the coupling takes from the gap in r²SCAN on this structure."]}, "run_times": {"this_property": ["HSE06 single point with band energies (7 atoms, 32 k-points, bands at 3 k-points): 7 s on 16 vCPUs (Intel Xeon).", "r²SCAN+SOC single point with band energies (7 atoms, 75 k-points, with a search for the band edges over many further k-points): 11 s on 16 vCPUs (Intel Xeon).", "Together these used 4.8 vCPU-minutes.", "Of these, the runs added for a study of the band edges with spin–orbit coupling (methods run: r²SCAN+SOC) used 2.9 vCPU-minutes.", "A calculation may also rest on runs that weren't added for it."]}}